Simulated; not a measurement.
{"material": "VGe₂ on InAlAs₂(110)", "family": "metallic compounds on III–V and II–VI semiconductors", "design": {"semiconductor": "InAlAs2", "face": "(110)", "contact": "VGe2"}, "name": "VGe₂ on InAlAs₂(110)", "semiconductor": "InAlAs2", "semiconductor_face": "(110)", "contact": "VGe2", "contact_structure": "CrSi₂ type", "contact_space_group": "P6_222", "spin": "none, so any magnetic order is left out", "terminating_element": null, "segregated_element": null, "method": "Periodic cells of alternating semiconductor and contact, each with two interfaces and its own orientation of the contact, which takes the strain. The learned potential PET-MAD chose each cell's endings and arrangement. Our DFT code then relaxed all but the semiconductor's middle in r²SCAN (PAW, 480 eV). A barrier joins r²SCAN's Fermi level to the bulk's HSE06 band edges through the electrostatic potential in that middle, with spin–orbit coupling in the valence edge. It and the interface energy are means of the cell's two interfaces. The interface energy is against the bulk semiconductor and the strained contact, whose strain energy is the learned potential's, at the chemical potentials given, which are in the middle of any range that is left free, and against the pure element for any added atoms. That with no reservoir has each cell at the potentials that favour it least, of those that the two crystals allow with the difference between the two mixed elements held as given. A relaxation has settled once its forces are under 0.12 eV/Å and the next step promises under 0.03 eV, or once they are under 0.35 eV/Å and two steps have gained under 0.03 eV.", "check_against_measurements": {"summary": "This method failed its comparison with measurements on such contacts. Against 47 published barriers of cleanly laid contacts on III–V crystals, nearly all pure metals and two on an antimony-covered face, it was 0.30 eV off (root mean square), and 0.19 eV too low on average. The difference between two contacts on one crystal was 0.22 eV off, which is worse than the 0.17 eV of predicting none, though the difference between two semiconductors under one metal did beat that. These compounds, the ordered alloys and interface energies are unchecked. So these values are this method's, and aren't known to be a real contact's.", "properties": {}}, "notes": ["arsenic's chemical potential is against its layers as r²SCAN relaxed them, which lie much further apart than in grey arsenic", "every interface is clean and at 0 K; the search lets the outer 3 to 4 Å of each crystal mix, which for a reactive metal can take up most or all of the contact, as that may be only 11 Å thick", "the search is short and can miss the lowest arrangement, and the barriers have no image lowering or band bending", "the k-mesh is shifted to leave out the zone's centre, so states at a band's very edge aren't sampled; a negative barrier means that the Fermi level lies in the band, and its size is rough", "VASP supplied the band edges' small steps from the k-mesh to the true extrema, and the spin–orbit shift", "the two mixed elements' chemical potentials differ as the energies of formation of InAs and AlAs do, or as nearly as the contact allows", "InAlAs₂ is an ordered crystal, which stands for the alloy with equal parts"], "electron_barrier_eV": 0.62, "hole_barrier_eV": 0.74, "hse06_band_gap_eV": 1.36, "interface_energy_J_per_m2": 1.23, "interface_energy_with_no_reservoir_J_per_m2": 1.26, "values_are": "means over the cells", "cells_without_a_result": 0, "barrier_standard_error_eV": 0.1, "barrier_standard_error_is": "from the 0.14 eV by which such a contact's cells usually scatter", "chemical_potentials_against_the_elements_eV": {"In": -0.37, "Al": -0.85, "As": -0.37, "V": -0.19, "Ge": -0.1}, "cells": [{"contact_face": "(10-10)", "contact_strains_percent": [3.6, 0.7], "area_angstrom2": 98.1, "formula": "Al24As52Ge59In28V33", "electron_barrier_eV": 0.6, "hole_barrier_eV": 0.76, "interface_energy_J_per_m2": 1.02, "k_mesh": [4, 2, 1], "largest_force_eV_per_angstrom": 0.113, "relaxation_settled": true, "thickest_mixed_layer_angstrom": 0.0, "contact_atoms": 92, "contact_atoms_over_3.6_angstrom_from_the_semiconductors": 59, "structure_from_the_learned_potential": {"lattice_angstrom": [[8.311, 0.0, 0.0], [0.0, 11.803, 0.0], [2.719, -4.215, 41.337]], "species": ["V", "V", "V", "Ge", "Ge", "Ge", "Ge", "Ge", "Ge", "Ge", "Ge", "V", "V", "V", "V", "V", "V", "Ge", "Ge", "Ge", "Ge", "As", "In", "In", "As", "As", "In", "As", "In", "Al", "Al", "As", "Al", "As", "As", "As", "Al", "As", "As", "As", "As", "In", "In", "In", "In", "Al", "Al", "Al", "Al", "As", "As", "As", "As", "As", "As", "As", "As", "In", "In", "In", "In", "Al", "As", "Al", "As", "Al", "As", "Al", "As", "As", "As", "As", "As", "In", "In", "In", "In", "Al", "As", "Al", "As", "Al", "As", "Al", "As", "As", "As", "As", "As", "In", "In", "In", "In", "Al", "As", "Al", "As", "Al", "As", "Al", "As", "As", "As", "As", "In", "As", "In", "In", "In", "Al", "Al", "As", "Al", "As", "As", "Al", "As", "As", "As", "In", "In", "In", "In", "As", "As", "Ge", "Ge", "V", "V", "V", "V", "V", "V", "Ge", "Ge", "Ge", "Ge", "Ge", "Ge", "Ge", "Ge", "Ge", "V", "V", "V", "Ge", "Ge", "Ge", "Ge", "Ge", "Ge", "Ge", "Ge", "Ge", "V", "V", "V", "V", "V", "V", "Ge", "Ge", "Ge", "Ge", "Ge", "Ge", "Ge", "Ge", "Ge", "V", "V", "V", "Ge", "Ge", "Ge", "Ge", "Ge", "Ge", "Ge", "Ge", "Ge", "V", "V", "V", "V", "V", "V", "Ge", "Ge", "Ge", "Ge", "Ge", "Ge", "Ge", "Ge", "Ge"], "cartesian_positions_angstrom": [[1.916, 5.855, -17.737], [4.661, 1.996, -17.73], [7.441, 9.786, -17.698], [3.668, 11.44, -17.048], [0.256, 0.283, -16.963], [2.941, 8.159, -16.914], [6.281, 7.533, -16.858], [0.794, 3.588, -16.885], [5.843, 4.251, -16.698], [3.309, 3.858, -16.296], [0.339, 8.181, -15.936], [2.34, 1.494, -15.82], [7.796, 5.686, -15.695], [7.284, 2.247, -15.702], [4.702, 9.449, -15.688], [4.307, 6.189, -15.638], [1.834, 10.306, -15.579], [6.657, 11.112, -15.449], [4.932, 1.451, -15.26], [1.831, 6.116, -15.218], [0.533, 0.828, -14.307], [3.725, 11.181, -14.044], [6.177, 7.701, -13.962], [2.982, 8.26, -13.804], [0.044, 10.324, -13.64], [8.272, 4.501, -13.545], [2.292, 3.092, -13.51], [4.307, 4.862, -13.413], [6.115, 2.99, -13.239], [4.009, 11.843, -11.52], [8.313, 11.794, -11.495], [2.131, 7.254, -11.484], [0.036, 5.849, -11.421], [2.015, 1.46, -11.409], [6.326, 7.236, -11.372], [6.162, 1.234, -11.351], [4.222, 5.943, -11.235], [4.12, 10.459, -9.447], [0.033, 10.492, -9.379], [0.012, 4.544, -9.328], [4.183, 4.509, -9.264], [2.064, 8.847, -9.391], [6.253, 8.937, -9.382], [6.256, 2.908, -9.305], [2.077, 2.958, -9.266], [4.159, 11.772, -7.302], [8.297, 5.918, -7.264], [0.011, 11.793, -7.267], [4.163, 5.922, -7.247], [6.231, 7.29, -7.309], [2.071, 7.256, -7.296], [6.24, 1.311, -7.244], [2.09, 1.317, -7.245], [8.311, 10.455, -5.194], [8.311, 4.554, -5.194], [4.156, 10.455, -5.194], [4.156, 4.554, -5.194], [6.233, 8.852, -5.194], [6.233, 2.951, -5.194], [2.078, 8.852, -5.194], [2.078, 2.951, -5.194], [8.311, 0.0, -3.117], [6.233, 7.249, -3.117], [8.311, 5.901, -3.117], [6.233, 1.348, -3.117], [4.156, 0.0, -3.117], [2.078, 7.249, -3.117], [4.156, 5.901, -3.117], [2.078, 1.348, -3.117], [8.311, 10.455, -1.039], [8.311, 4.554, -1.039], [4.156, 10.455, -1.039], [4.156, 4.554, -1.039], [6.233, 8.852, -1.039], [6.233, 2.951, -1.039], [2.078, 8.852, -1.039], [2.078, 2.951, -1.039], [8.311, 0.0, 1.039], [6.233, 7.249, 1.039], [8.311, 5.901, 1.039], [6.233, 1.348, 1.039], [4.156, 0.0, 1.039], [2.078, 7.249, 1.039], [4.156, 5.901, 1.039], [2.078, 1.348, 1.039], [8.311, 10.455, 3.117], [8.311, 4.554, 3.117], [4.156, 10.455, 3.117], [4.156, 4.554, 3.117], [6.233, 8.852, 3.117], [6.233, 2.951, 3.117], [2.078, 8.852, 3.117], [2.078, 2.951, 3.117], [8.311, 0.0, 5.194], [6.233, 7.249, 5.194], [8.311, 5.901, 5.194], [6.233, 1.348, 5.194], [4.156, 0.0, 5.194], [2.078, 7.249, 5.194], [4.156, 5.901, 5.194], [2.078, 1.348, 5.194], [0.038, 10.412, 7.197], [4.154, 10.435, 7.23], [8.275, 4.55, 7.312], [6.244, 8.896, 7.188], [4.158, 4.617, 7.378], [2.089, 3.01, 7.277], [6.201, 2.964, 7.292], [2.083, 8.796, 7.288], [0.059, 11.737, 9.234], [4.208, 11.767, 9.29], [2.14, 1.291, 9.273], [8.093, 5.889, 9.392], [6.188, 7.402, 9.293], [6.322, 1.318, 9.351], [4.13, 6.079, 9.445], [1.914, 7.165, 9.359], [4.111, 10.403, 11.324], [8.286, 10.616, 11.43], [1.922, 8.855, 11.347], [6.274, 8.818, 11.536], [7.194, 2.143, 11.734], [2.037, 1.623, 11.863], [7.562, 5.097, 11.915], [4.404, 5.83, 12.02], [1.801, 5.549, 12.916], [4.679, 1.798, 12.919], [5.737, 4.07, 13.549], [3.583, 11.389, 13.515], [6.156, 6.924, 13.529], [0.28, 11.974, 13.544], [0.657, 3.416, 13.616], [2.985, 7.643, 13.592], [0.31, 7.706, 13.898], [6.125, 11.455, 13.983], [3.216, 3.616, 14.145], [4.96, 9.149, 14.449], [1.594, 9.888, 14.5], [7.145, 1.994, 14.793], [2.107, 1.374, 14.867], [7.643, 5.321, 14.892], [4.342, 5.85, 14.962], [7.401, 9.534, 15.532], [4.625, 1.683, 15.57], [1.831, 5.578, 15.587], [0.274, 11.804, 16.183], [3.005, 7.986, 16.118], [5.796, 3.964, 16.224], [3.486, 11.083, 16.114], [6.197, 7.273, 16.182], [0.666, 3.284, 16.229], [3.23, 3.62, 16.885], [6.0, 11.471, 16.777], [0.487, 7.595, 16.766], [2.088, 1.327, 17.586], [4.849, 9.196, 17.559], [7.632, 5.273, 17.594], [7.141, 1.981, 17.591], [1.629, 9.876, 17.551], [4.38, 5.926, 17.601], [4.625, 1.634, 18.24], [7.399, 9.53, 18.212], [1.839, 5.616, 18.239], [0.688, 3.314, 18.949], [3.467, 11.175, 18.91], [6.243, 7.237, 18.917], [0.24, 11.817, 18.93], [3.0, 7.88, 18.903], [5.777, 3.94, 18.951], [3.228, 3.63, 19.622], [6.012, 11.499, 19.595], [0.457, 7.567, 19.612], [7.158, 1.992, 20.288], [1.627, 9.858, 20.276], [4.382, 5.928, 20.285], [2.085, 1.33, 20.292], [4.859, 9.188, 20.243], [7.622, 5.268, 20.298], [1.853, 5.593, 20.97], [4.612, 1.66, 20.962], [7.406, 9.531, 20.945], [0.684, 3.308, 21.644], [3.452, 11.16, 21.639], [6.23, 7.252, 21.616], [5.767, 3.942, 21.65], [0.252, 11.83, 21.648], [2.997, 7.877, 21.626], [3.209, 3.628, 22.419], [6.026, 11.505, 22.347], [0.467, 7.568, 22.414], [7.621, 5.245, 23.036], [2.057, 1.327, 23.057], [4.828, 9.205, 22.958], [7.2, 1.974, 23.042], [1.612, 9.862, 23.058], [4.414, 5.944, 23.033]]}, "structure_relaxed_in_r2scan": {"lattice_angstrom": [[8.311, 0.0, 0.0], [0.0, 11.803, 0.0], [2.731, -4.169, 41.371]], "species": ["V", "V", "V", "Ge", "Ge", "Ge", "Ge", "Ge", "Ge", "Ge", "Ge", "V", "V", "V", "V", "V", "V", "Ge", "Ge", "Ge", "Ge", "As", "In", "In", "As", "As", "In", "As", "In", "Al", "Al", "As", "Al", "As", "As", "As", "Al", "As", "As", "As", "As", "In", "In", "In", "In", "Al", "Al", "Al", "Al", "As", "As", "As", "As", "As", "As", "As", "As", "In", "In", "In", "In", "Al", "As", "Al", "As", "Al", "As", "Al", "As", "As", "As", "As", "As", "In", "In", "In", "In", "Al", "As", "Al", "As", "Al", "As", "Al", "As", "As", "As", "As", "As", "In", "In", "In", "In", "Al", "As", "Al", "As", "Al", "As", "Al", "As", "As", "As", "As", "In", "As", "In", "In", "In", "Al", "Al", "As", "Al", "As", "As", "Al", "As", "As", "As", "In", "In", "In", "In", "As", "As", "Ge", "Ge", "V", "V", "V", "V", "V", "V", "Ge", "Ge", "Ge", "Ge", "Ge", "Ge", "Ge", "Ge", "Ge", "V", "V", "V", "Ge", "Ge", "Ge", "Ge", "Ge", "Ge", "Ge", "Ge", "Ge", "V", "V", "V", "V", "V", "V", "Ge", "Ge", "Ge", "Ge", "Ge", "Ge", "Ge", "Ge", "Ge", "V", "V", "V", "Ge", "Ge", "Ge", "Ge", "Ge", "Ge", "Ge", "Ge", "Ge", "V", "V", "V", "V", "V", "V", "Ge", "Ge", "Ge", "Ge", "Ge", "Ge", "Ge", "Ge", "Ge"], "cartesian_positions_angstrom": [[1.904, 5.788, -17.724], [4.648, 1.978, -17.746], [7.436, 9.749, -17.734], [3.709, 11.409, -17.05], [0.232, 0.252, -16.98], [2.927, 8.142, -16.945], [6.26, 7.509, -16.9], [0.777, 3.547, -16.909], [5.826, 4.238, -16.724], [3.287, 3.826, -16.32], [0.312, 8.199, -15.979], [2.312, 1.454, -15.826], [7.763, 5.677, -15.722], [7.256, 2.202, -15.75], [4.683, 9.427, -15.7], [4.313, 6.202, -15.682], [1.846, 10.318, -15.559], [6.617, 11.09, -15.507], [4.917, 1.443, -15.26], [1.807, 6.151, -15.213], [0.492, 0.858, -14.298], [3.713, 11.181, -14.052], [6.228, 7.715, -13.95], [2.991, 8.251, -13.788], [0.061, 10.318, -13.634], [8.345, 4.562, -13.541], [2.321, 3.067, -13.511], [4.304, 4.856, -13.405], [6.166, 3.01, -13.284], [4.012, 11.863, -11.54], [8.306, 11.82, -11.503], [2.159, 7.267, -11.463], [0.058, 5.875, -11.41], [2.014, 1.467, -11.381], [6.335, 7.246, -11.354], [6.163, 1.264, -11.361], [4.244, 5.944, -11.233], [4.13, 10.475, -9.452], [0.036, 10.507, -9.385], [0.016, 4.543, -9.322], [4.191, 4.508, -9.256], [2.073, 8.866, -9.386], [6.26, 8.949, -9.386], [6.262, 2.911, -9.311], [2.084, 2.967, -9.259], [4.16, 11.779, -7.305], [8.299, 5.922, -7.268], [0.015, 11.799, -7.271], [4.169, 5.927, -7.248], [6.233, 7.302, -7.31], [2.075, 7.265, -7.296], [6.242, 1.32, -7.246], [2.093, 1.326, -7.239], [8.311, 10.455, -5.194], [8.311, 4.554, -5.194], [4.156, 10.455, -5.194], [4.156, 4.554, -5.194], [6.233, 8.852, -5.194], [6.233, 2.951, -5.194], [2.078, 8.852, -5.194], [2.078, 2.951, -5.194], [8.311, 0.0, -3.117], [6.233, 7.249, -3.117], [8.311, 5.901, -3.117], [6.233, 1.348, -3.117], [4.156, 0.0, -3.117], [2.078, 7.249, -3.117], [4.156, 5.901, -3.117], [2.078, 1.348, -3.117], [8.311, 10.455, -1.039], [8.311, 4.554, -1.039], [4.156, 10.455, -1.039], [4.156, 4.554, -1.039], [6.233, 8.852, -1.039], [6.233, 2.951, -1.039], [2.078, 8.852, -1.039], [2.078, 2.951, -1.039], [8.311, 0.0, 1.039], [6.233, 7.249, 1.039], [8.311, 5.901, 1.039], [6.233, 1.348, 1.039], [4.156, 0.0, 1.039], [2.078, 7.249, 1.039], [4.156, 5.901, 1.039], [2.078, 1.348, 1.039], [8.311, 10.455, 3.117], [8.311, 4.554, 3.117], [4.156, 10.455, 3.117], [4.156, 4.554, 3.117], [6.233, 8.852, 3.117], [6.233, 2.951, 3.117], [2.078, 8.852, 3.117], [2.078, 2.951, 3.117], [8.311, 0.0, 5.194], [6.233, 7.249, 5.194], [8.311, 5.901, 5.194], [6.233, 1.348, 5.194], [4.156, 0.0, 5.194], [2.078, 7.249, 5.194], [4.156, 5.901, 5.194], [2.078, 1.348, 5.194], [0.038, 10.396, 7.189], [4.151, 10.424, 7.233], [8.271, 4.537, 7.3], [6.243, 8.89, 7.192], [4.158, 4.611, 7.371], [2.09, 3.007, 7.277], [6.198, 2.954, 7.294], [2.086, 8.792, 7.288], [0.054, 11.746, 9.213], [4.186, 11.742, 9.314], [2.13, 1.294, 9.261], [8.107, 5.879, 9.385], [6.193, 7.386, 9.28], [6.311, 1.31, 9.346], [4.14, 6.064, 9.453], [1.923, 7.148, 9.335], [4.055, 10.356, 11.363], [8.241, 10.648, 11.417], [1.822, 8.822, 11.349], [6.27, 8.795, 11.539], [7.169, 2.247, 11.682], [2.04, 1.599, 11.857], [7.604, 5.085, 11.872], [4.406, 5.765, 12.006], [1.844, 5.557, 12.871], [4.69, 1.786, 12.888], [5.754, 4.092, 13.541], [3.582, 11.408, 13.542], [6.108, 6.935, 13.522], [0.307, 11.97, 13.555], [0.654, 3.419, 13.608], [3.035, 7.686, 13.581], [0.309, 7.676, 13.957], [6.132, 11.492, 14.039], [3.219, 3.605, 14.111], [4.964, 9.179, 14.519], [1.604, 9.89, 14.504], [7.135, 2.004, 14.761], [2.1, 1.396, 14.863], [7.629, 5.322, 14.857], [4.338, 5.843, 14.936], [7.43, 9.569, 15.536], [4.616, 1.66, 15.562], [1.826, 5.616, 15.527], [0.278, 11.838, 16.192], [2.997, 8.006, 16.11], [5.794, 3.957, 16.209], [3.486, 11.083, 16.123], [6.19, 7.272, 16.177], [0.671, 3.309, 16.211], [3.236, 3.634, 16.887], [6.018, 11.508, 16.785], [0.46, 7.585, 16.762], [2.101, 1.351, 17.58], [4.87, 9.225, 17.536], [7.632, 5.274, 17.583], [7.157, 1.996, 17.592], [1.594, 9.863, 17.532], [4.363, 5.922, 17.582], [4.631, 1.645, 18.241], [7.395, 9.544, 18.23], [1.831, 5.626, 18.222], [0.695, 3.323, 18.951], [3.456, 11.184, 18.902], [6.238, 7.247, 18.913], [0.24, 11.832, 18.935], [3.004, 7.891, 18.891], [5.775, 3.944, 18.949], [3.237, 3.642, 19.629], [6.007, 11.505, 19.603], [0.464, 7.578, 19.606], [7.16, 1.999, 20.306], [1.621, 9.862, 20.29], [4.374, 5.936, 20.293], [2.092, 1.338, 20.307], [4.855, 9.202, 20.252], [7.618, 5.272, 20.292], [1.846, 5.604, 20.969], [4.616, 1.666, 20.98], [7.399, 9.539, 20.957], [0.708, 3.324, 21.65], [3.455, 11.18, 21.659], [6.243, 7.263, 21.62], [5.763, 3.946, 21.67], [0.247, 11.826, 21.668], [2.991, 7.884, 21.632], [3.222, 3.655, 22.43], [6.023, 11.503, 22.358], [0.465, 7.563, 22.408], [7.624, 5.25, 23.04], [2.06, 1.35, 23.072], [4.836, 9.206, 22.99], [7.204, 1.978, 23.069], [1.607, 9.878, 23.054], [4.426, 5.979, 23.048]]}}, {"contact_face": "(0001)", "contact_strains_percent": [0.4, -1.2], "area_angstrom2": 98.1, "formula": "Al24As52Ge89In28V45", "electron_barrier_eV": 0.65, "hole_barrier_eV": 0.71, "interface_energy_J_per_m2": 1.43, "rough_electron_barriers_at_the_semiconductors_upper_and_lower_faces_from_the_field_in_its_middle_eV": [0.72, 0.58], "k_mesh": [4, 2, 1], "largest_force_eV_per_angstrom": 0.095, "relaxation_settled": true, "thickest_mixed_layer_angstrom": 0.0, "contact_atoms": 134, "contact_atoms_over_3.6_angstrom_from_the_semiconductors": 105, "structure_from_the_learned_potential": {"lattice_angstrom": [[-8.311, 0.0, 0.0], [-4.156, -11.803, 0.0], [1.497, -1.617, 47.358]], "species": ["Ge", "V", "Ge", "V", "V", "Ge", "Ge", "Ge", "Ge", "Ge", "Ge", "V", "V", "Ge", "Ge", "V", "Ge", "V", "V", "V", "V", "Ge", "Ge", "Ge", "Ge", "Ge", "Ge", "Ge", "Ge", "As", "As", "In", "As", "As", "In", "In", "In", "As", "Al", "Al", "Al", "As", "Al", "As", "As", "As", "As", "As", "As", "In", "In", "In", "In", "Al", "Al", "Al", "Al", "As", "As", "As", "As", "As", "As", "As", "As", "In", "In", "In", "In", "Al", "As", "Al", "As", "Al", "As", "Al", "As", "As", "As", "As", "As", "In", "In", "In", "In", "Al", "As", "Al", "As", "Al", "As", "Al", "As", "As", "As", "As", "As", "In", "In", "In", "In", "Al", "As", "Al", "As", "Al", "As", "Al", "As", "As", "As", "As", "As", "In", "In", "In", "In", "Al", "Al", "As", "Al", "As", "As", "Al", "As", "As", "In", "As", "As", "In", "In", "In", "As", "Ge", "Ge", "Ge", "Ge", "Ge", "Ge", "Ge", "V", "V", "Ge", "Ge", "V", "Ge", "V", "V", "Ge", "Ge", "Ge", "Ge", "Ge", "Ge", "Ge", "Ge", "Ge", "Ge", "V", "V", "V", "V", "V", "Ge", "Ge", "Ge", "Ge", "Ge", "Ge", "Ge", "Ge", "Ge", "Ge", "V", "V", "V", "V", "V", "V", "V", "V", "V", "V", "Ge", "Ge", "Ge", "Ge", "Ge", "Ge", "Ge", "Ge", "Ge", "Ge", "Ge", "Ge", "Ge", "Ge", "Ge", "Ge", "Ge", "Ge", "Ge", "Ge", "V", "V", "V", "V", "V", "Ge", "Ge", "Ge", "Ge", "Ge", "Ge", "Ge", "Ge", "Ge", "Ge", "V", "V", "V", "V", "V", "V", "V", "V", "V", "V", "Ge", "Ge", "Ge", "Ge", "Ge", "Ge", "Ge", "Ge", "Ge", "Ge"], "cartesian_positions_angstrom": [[-9.632, -9.113, -18.196], [-6.864, -9.13, -18.234], [-8.226, -2.074, -18.103], [-11.04, -11.475, -18.168], [-6.865, -4.414, -18.13], [-5.462, -2.025, -18.06], [-8.208, -11.554, -18.057], [-4.079, -9.178, -18.062], [-5.507, -6.76, -18.051], [-4.095, -4.456, -18.028], [-9.674, -4.419, -18.044], [-2.767, -6.739, -18.134], [-2.692, -2.039, -18.088], [-5.527, -11.408, -17.98], [-8.17, -6.862, -17.936], [-9.112, -10.316, -16.109], [-10.158, -7.866, -16.095], [-4.69, -7.92, -15.999], [-0.516, -0.9, -16.003], [-4.882, -3.262, -15.986], [-8.94, -5.576, -15.923], [-6.143, -0.755, -15.931], [-7.586, -3.317, -15.912], [-2.07, -3.15, -15.887], [-6.202, -5.635, -15.814], [-11.895, -10.371, -15.8], [-6.841, -9.313, -15.793], [-3.415, -5.532, -15.579], [-3.008, -0.248, -15.514], [-3.847, -7.336, -13.571], [-8.493, -6.792, -13.573], [-9.954, -9.125, -13.6], [-3.992, -1.512, -13.528], [-8.253, -1.273, -13.492], [-6.259, -3.05, -13.465], [-6.327, -8.31, -13.379], [-1.869, -2.98, -13.16], [-6.289, -10.355, -11.618], [-4.153, -0.031, -11.48], [-0.046, 0.082, -11.479], [-4.158, -5.987, -11.464], [-10.368, -10.496, -11.401], [-8.314, -5.875, -11.334], [-6.195, -4.597, -11.38], [-2.106, -4.643, -11.241], [-8.321, -1.309, -9.395], [-4.165, -7.305, -9.37], [-4.133, -1.308, -9.356], [-8.277, -7.284, -9.324], [-6.237, -8.921, -9.392], [-6.217, -2.902, -9.354], [-10.366, -8.856, -9.344], [-2.084, -2.915, -9.26], [-4.166, -5.919, -7.288], [-8.309, -0.009, -7.276], [-8.294, -5.906, -7.266], [-4.157, 0.014, -7.258], [-6.227, -4.538, -7.292], [-6.227, -10.465, -7.279], [-10.393, -10.458, -7.27], [-2.077, -4.58, -7.25], [-8.311, -7.249, -5.194], [-4.156, -7.249, -5.194], [-4.156, -1.348, -5.194], [-8.311, -1.348, -5.194], [-10.389, -8.852, -5.194], [-6.233, -8.852, -5.194], [-6.233, -2.951, -5.194], [-2.078, -2.951, -5.194], [-8.311, -5.901, -3.117], [-10.389, -10.455, -3.117], [-4.156, -5.901, -3.117], [-6.233, -10.455, -3.117], [-4.156, 0.0, -3.117], [-6.233, -4.554, -3.117], [0.0, 0.0, -3.117], [-2.078, -4.554, -3.117], [-8.311, -7.249, -1.039], [-4.156, -7.249, -1.039], [-4.156, -1.348, -1.039], [-8.311, -1.348, -1.039], [-10.389, -8.852, -1.039], [-6.233, -8.852, -1.039], [-6.233, -2.951, -1.039], [-2.078, -2.951, -1.039], [-8.311, -5.901, 1.039], [-10.389, -10.455, 1.039], [-4.156, -5.901, 1.039], [-6.233, -10.455, 1.039], [-4.156, 0.0, 1.039], [-6.233, -4.554, 1.039], [0.0, 0.0, 1.039], [-2.078, -4.554, 1.039], [-8.311, -7.249, 3.117], [-4.156, -7.249, 3.117], [-4.156, -1.348, 3.117], [-8.311, -1.348, 3.117], [-10.389, -8.852, 3.117], [-6.233, -8.852, 3.117], [-6.233, -2.951, 3.117], [-2.078, -2.951, 3.117], [-8.311, -5.901, 5.194], [-10.389, -10.455, 5.194], [-4.156, -5.901, 5.194], [-6.233, -10.455, 5.194], [-4.156, 0.0, 5.194], [-6.233, -4.554, 5.194], [0.0, 0.0, 5.194], [-2.078, -4.554, 5.194], [-8.324, -7.286, 7.156], [-8.323, -1.382, 7.249], [-4.161, -1.326, 7.309], [-4.141, -7.246, 7.332], [-6.216, -2.923, 7.254], [-2.116, -2.955, 7.288], [-10.394, -8.889, 7.3], [-6.227, -8.876, 7.315], [-8.329, -5.76, 9.052], [-8.283, -0.044, 9.315], [-6.216, -4.56, 9.3], [-4.131, -5.889, 9.437], [-6.226, -10.566, 9.361], [-10.356, -10.556, 9.382], [-4.121, -0.136, 9.496], [-2.084, -4.445, 9.47], [-8.33, -7.488, 10.685], [-10.57, -8.778, 11.283], [-8.143, -1.084, 11.503], [-4.337, -7.245, 11.502], [-1.975, -2.675, 11.48], [-6.335, -9.132, 11.555], [-6.675, -3.343, 11.581], [-4.423, -1.492, 11.712], [-8.316, -6.394, 12.787], [-9.273, -11.341, 13.442], [-2.01, -4.839, 13.761], [-9.516, -8.403, 13.809], [-4.718, -4.816, 13.903], [-4.528, -9.716, 13.899], [-2.019, -0.09, 13.956], [-3.46, -7.171, 14.007], [-7.601, -0.236, 14.022], [-6.104, -7.206, 14.035], [-8.824, -2.566, 14.06], [-3.232, -2.52, 14.096], [-5.937, -2.327, 14.112], [-7.319, -9.621, 14.142], [-7.318, -4.707, 14.163], [-10.87, -10.682, 16.006], [-8.206, -6.097, 16.068], [-2.555, -6.032, 16.083], [-8.218, -10.816, 16.104], [-4.001, -8.441, 16.124], [-2.629, -1.271, 16.16], [-3.969, -3.718, 16.166], [-8.18, -1.307, 16.214], [-6.788, -8.355, 16.209], [-6.721, -3.602, 16.26], [-5.375, -6.001, 16.234], [-9.541, -3.695, 16.232], [-5.388, -10.758, 16.237], [-5.374, -1.287, 16.285], [-9.557, -8.395, 16.295], [-8.813, -9.598, 18.351], [-4.659, -7.217, 18.337], [-8.807, -4.881, 18.327], [-4.655, -2.485, 18.369], [-0.524, -0.117, 18.377], [-10.252, -7.187, 18.364], [-6.084, -4.861, 18.384], [-1.922, -2.489, 18.354], [-6.122, -0.08, 18.333], [-6.085, -9.563, 18.367], [-11.622, -9.561, 18.38], [-7.459, -7.206, 18.4], [-3.298, -4.851, 18.381], [-7.464, -2.474, 18.412], [-3.297, -0.128, 18.391], [-7.458, -9.567, 20.55], [-3.306, -7.206, 20.552], [-7.459, -4.848, 20.552], [-3.298, -2.489, 20.553], [-7.458, -0.125, 20.552], [-10.225, -9.558, 20.531], [-6.062, -7.206, 20.538], [-1.901, -4.848, 20.53], [-6.067, -2.485, 20.546], [-1.924, -0.128, 20.552], [-8.842, -7.216, 20.544], [-4.674, -4.853, 20.546], [-8.847, -2.496, 20.548], [-4.702, -0.135, 20.53], [-4.682, -9.57, 20.546], [-4.003, -8.379, 22.733], [-8.158, -6.028, 22.729], [-3.995, -3.674, 22.729], [-8.155, -1.312, 22.723], [-8.158, -10.752, 22.714], [-6.756, -8.384, 22.725], [-2.594, -6.022, 22.728], [-6.749, -3.671, 22.732], [-2.598, -1.315, 22.735], [-10.912, -10.741, 22.715], [-9.537, -8.384, 22.73], [-5.378, -6.025, 22.73], [-9.532, -3.67, 22.733], [-5.377, -1.308, 22.731], [-5.378, -10.748, 22.724], [-8.843, -9.565, 24.903], [-4.698, -7.202, 24.93], [-8.842, -4.85, 24.923], [-4.682, -2.491, 24.905], [-0.53, -0.125, 24.903], [-10.232, -7.204, 24.916], [-6.075, -4.854, 24.923], [-1.901, -2.495, 24.928], [-6.085, -0.126, 24.893], [-6.072, -9.572, 24.9], [-11.611, -9.565, 24.896], [-7.456, -7.206, 24.91], [-3.301, -4.846, 24.919], [-7.462, -2.488, 24.907], [-3.306, -0.125, 24.892], [-7.452, -9.558, 27.043], [-3.297, -7.2, 27.078], [-7.464, -4.856, 27.084], [-3.303, -2.494, 27.062], [-7.459, -0.124, 27.057], [-10.245, -9.572, 27.093], [-6.109, -7.243, 27.144], [-1.922, -4.85, 27.13], [-6.09, -2.493, 27.08], [-1.94, -0.158, 27.069], [-8.824, -7.211, 27.095], [-4.663, -4.857, 27.105], [-8.803, -2.474, 27.136], [-4.679, -0.143, 27.047], [-4.66, -9.551, 27.067]]}, "structure_relaxed_in_r2scan": {"lattice_angstrom": [[-8.311, 0.0, 0.0], [-4.156, -11.803, 0.0], [1.525, -1.587, 47.463]], "species": ["Ge", "V", "Ge", "V", "V", "Ge", "Ge", "Ge", "Ge", "Ge", "Ge", "V", "V", "Ge", "Ge", "V", "Ge", "V", "V", "V", "V", "Ge", "Ge", "Ge", "Ge", "Ge", "Ge", "Ge", "Ge", "As", "As", "In", "As", "As", "In", "In", "In", "As", "Al", "Al", "Al", "As", "Al", "As", "As", "As", "As", "As", "As", "In", "In", "In", "In", "Al", "Al", "Al", "Al", "As", "As", "As", "As", "As", "As", "As", "As", "In", "In", "In", "In", "Al", "As", "Al", "As", "Al", "As", "Al", "As", "As", "As", "As", "As", "In", "In", "In", "In", "Al", "As", "Al", "As", "Al", "As", "Al", "As", "As", "As", "As", "As", "In", "In", "In", "In", "Al", "As", "Al", "As", "Al", "As", "Al", "As", "As", "As", "As", "As", "In", "In", "In", "In", "Al", "Al", "As", "Al", "As", "As", "Al", "As", "As", "In", "As", "As", "In", "In", "In", "As", "Ge", "Ge", "Ge", "Ge", "Ge", "Ge", "Ge", "V", "V", "Ge", "Ge", "V", "Ge", "V", "V", "Ge", "Ge", "Ge", "Ge", "Ge", "Ge", "Ge", "Ge", "Ge", "Ge", "V", "V", "V", "V", "V", "Ge", "Ge", "Ge", "Ge", "Ge", "Ge", "Ge", "Ge", "Ge", "Ge", "V", "V", "V", "V", "V", "V", "V", "V", "V", "V", "Ge", "Ge", "Ge", "Ge", "Ge", "Ge", "Ge", "Ge", "Ge", "Ge", "Ge", "Ge", "Ge", "Ge", "Ge", "Ge", "Ge", "Ge", "Ge", "Ge", "V", "V", "V", "V", "V", "Ge", "Ge", "Ge", "Ge", "Ge", "Ge", "Ge", "Ge", "Ge", "Ge", "V", "V", "V", "V", "V", "V", "V", "V", "V", "V", "Ge", "Ge", "Ge", "Ge", "Ge", "Ge", "Ge", "Ge", "Ge", "Ge"], "cartesian_positions_angstrom": [[-9.665, -9.134, -18.25], [-6.887, -9.171, -18.277], [-8.255, -2.085, -18.13], [-11.03, -11.503, -18.232], [-6.849, -4.432, -18.164], [-5.508, -2.043, -18.095], [-8.258, -11.567, -18.116], [-4.098, -9.209, -18.124], [-5.536, -6.802, -18.076], [-4.098, -4.487, -18.095], [-9.662, -4.471, -18.066], [-2.802, -6.788, -18.158], [-2.706, -2.078, -18.04], [-5.552, -11.442, -17.989], [-8.153, -6.874, -17.958], [-9.185, -10.35, -16.137], [-10.036, -7.881, -16.118], [-4.683, -7.99, -16.019], [-0.626, -0.964, -15.994], [-4.848, -3.304, -16.048], [-8.943, -5.624, -15.911], [-6.178, -0.766, -15.938], [-7.568, -3.292, -15.944], [-2.129, -3.369, -15.827], [-6.218, -5.613, -15.82], [-11.922, -10.435, -15.877], [-6.926, -9.34, -15.812], [-3.454, -5.655, -15.685], [-3.116, -0.306, -15.564], [-3.823, -7.317, -13.599], [-8.478, -6.83, -13.54], [-9.93, -9.146, -13.599], [-4.046, -1.452, -13.489], [-8.198, -1.205, -13.492], [-6.263, -3.042, -13.486], [-6.302, -8.354, -13.408], [-1.869, -2.845, -13.178], [-6.272, -10.341, -11.586], [-4.151, 0.01, -11.444], [-0.033, 0.094, -11.447], [-4.114, -5.947, -11.479], [-10.372, -10.462, -11.377], [-8.288, -5.852, -11.338], [-6.173, -4.576, -11.388], [-2.066, -4.58, -11.289], [-8.317, -1.309, -9.379], [-4.152, -7.273, -9.378], [-4.13, -1.299, -9.342], [-8.272, -7.257, -9.314], [-6.226, -8.891, -9.384], [-6.208, -2.894, -9.361], [-10.358, -8.827, -9.339], [-2.081, -2.91, -9.278], [-4.16, -5.905, -7.289], [-8.302, -0.001, -7.274], [-8.292, -5.892, -7.26], [-4.152, 0.024, -7.255], [-6.224, -4.525, -7.291], [-6.22, -10.451, -7.278], [-10.387, -10.443, -7.27], [-2.073, -4.564, -7.254], [-8.311, -7.249, -5.194], [-4.156, -7.249, -5.194], [-4.156, -1.348, -5.194], [-8.311, -1.348, -5.194], [-10.389, -8.852, -5.194], [-6.233, -8.852, -5.194], [-6.233, -2.951, -5.194], [-2.078, -2.951, -5.194], [-8.311, -5.901, -3.117], [-10.389, -10.455, -3.117], [-4.156, -5.901, -3.117], [-6.233, -10.455, -3.117], [-4.156, 0.0, -3.117], [-6.233, -4.554, -3.117], [0.0, 0.0, -3.117], [-2.078, -4.554, -3.117], [-8.311, -7.249, -1.039], [-4.156, -7.249, -1.039], [-4.156, -1.348, -1.039], [-8.311, -1.348, -1.039], [-10.389, -8.852, -1.039], [-6.233, -8.852, -1.039], [-6.233, -2.951, -1.039], [-2.078, -2.951, -1.039], [-8.311, -5.901, 1.039], [-10.389, -10.455, 1.039], [-4.156, -5.901, 1.039], [-6.233, -10.455, 1.039], [-4.156, 0.0, 1.039], [-6.233, -4.554, 1.039], [0.0, 0.0, 1.039], [-2.078, -4.554, 1.039], [-8.311, -7.249, 3.117], [-4.156, -7.249, 3.117], [-4.156, -1.348, 3.117], [-8.311, -1.348, 3.117], [-10.389, -8.852, 3.117], [-6.233, -8.852, 3.117], [-6.233, -2.951, 3.117], [-2.078, -2.951, 3.117], [-8.311, -5.901, 5.194], [-10.389, -10.455, 5.194], [-4.156, -5.901, 5.194], [-6.233, -10.455, 5.194], [-4.156, 0.0, 5.194], [-6.233, -4.554, 5.194], [0.0, 0.0, 5.194], [-2.078, -4.554, 5.194], [-8.32, -7.309, 7.139], [-8.334, -1.377, 7.238], [-4.174, -1.316, 7.308], [-4.14, -7.263, 7.322], [-6.225, -2.91, 7.238], [-2.128, -2.944, 7.276], [-10.39, -8.898, 7.316], [-6.226, -8.889, 7.323], [-8.32, -5.776, 9.032], [-8.288, -0.039, 9.307], [-6.216, -4.548, 9.258], [-4.153, -5.892, 9.414], [-6.247, -10.576, 9.366], [-10.376, -10.527, 9.415], [-4.15, -0.148, 9.517], [-2.086, -4.468, 9.42], [-8.403, -7.485, 10.686], [-10.659, -8.748, 11.342], [-8.094, -1.108, 11.473], [-4.432, -7.189, 11.518], [-1.919, -2.711, 11.424], [-6.416, -9.144, 11.557], [-6.681, -3.427, 11.582], [-4.374, -1.539, 11.765], [-8.315, -6.261, 12.714], [-9.254, -11.284, 13.439], [-2.032, -4.841, 13.747], [-9.469, -8.386, 13.805], [-4.7, -4.836, 13.876], [-4.574, -9.73, 13.917], [-1.996, -0.073, 13.868], [-3.439, -7.193, 13.982], [-7.571, -0.228, 13.97], [-6.138, -7.232, 13.994], [-8.833, -2.548, 14.008], [-3.202, -2.562, 13.997], [-5.949, -2.332, 14.131], [-7.32, -9.661, 14.186], [-7.259, -4.68, 14.133], [-10.851, -10.694, 15.964], [-8.184, -6.077, 16.05], [-2.544, -6.056, 16.084], [-8.216, -10.828, 16.147], [-3.998, -8.438, 16.121], [-2.612, -1.281, 16.108], [-3.973, -3.711, 16.142], [-8.178, -1.291, 16.175], [-6.808, -8.351, 16.217], [-6.734, -3.612, 16.259], [-5.374, -6.009, 16.196], [-9.526, -3.704, 16.198], [-5.448, -10.75, 16.22], [-5.38, -1.293, 16.312], [-9.535, -8.412, 16.308], [-8.812, -9.604, 18.379], [-4.659, -7.224, 18.346], [-8.808, -4.884, 18.328], [-4.645, -2.502, 18.381], [-0.53, -0.127, 18.369], [-10.236, -7.186, 18.376], [-6.064, -4.853, 18.389], [-1.91, -2.477, 18.339], [-6.12, -0.072, 18.344], [-6.078, -9.552, 18.381], [-11.603, -9.556, 18.372], [-7.452, -7.201, 18.41], [-3.282, -4.857, 18.368], [-7.444, -2.462, 18.403], [-3.289, -0.138, 18.391], [-7.444, -9.569, 20.571], [-3.296, -7.206, 20.561], [-7.449, -4.85, 20.56], [-3.286, -2.489, 20.562], [-7.456, -0.128, 20.561], [-10.215, -9.562, 20.55], [-6.048, -7.208, 20.559], [-1.889, -4.848, 20.542], [-6.056, -2.49, 20.563], [-1.906, -0.131, 20.566], [-8.84, -7.203, 20.565], [-4.671, -4.848, 20.562], [-8.85, -2.488, 20.557], [-4.701, -0.13, 20.542], [-4.68, -9.566, 20.56], [-4.003, -8.377, 22.762], [-8.156, -6.024, 22.76], [-3.993, -3.672, 22.76], [-8.156, -1.312, 22.75], [-8.16, -10.753, 22.744], [-6.747, -8.383, 22.755], [-2.585, -6.022, 22.755], [-6.741, -3.67, 22.759], [-2.587, -1.317, 22.758], [-10.903, -10.743, 22.743], [-9.532, -8.385, 22.757], [-5.374, -6.024, 22.758], [-9.522, -3.671, 22.761], [-5.372, -1.309, 22.756], [-5.372, -10.749, 22.753], [-8.844, -9.566, 24.94], [-4.7, -7.205, 24.971], [-8.844, -4.853, 24.97], [-4.687, -2.493, 24.943], [-0.533, -0.132, 24.946], [-10.217, -7.199, 24.96], [-6.062, -4.85, 24.964], [-1.885, -2.488, 24.97], [-6.077, -0.128, 24.93], [-6.055, -9.565, 24.94], [-11.605, -9.567, 24.937], [-7.449, -7.211, 24.955], [-3.288, -4.848, 24.968], [-7.456, -2.487, 24.952], [-3.296, -0.13, 24.931], [-7.433, -9.554, 27.09], [-3.294, -7.199, 27.129], [-7.457, -4.862, 27.151], [-3.305, -2.484, 27.109], [-7.462, -0.132, 27.115], [-10.24, -9.58, 27.134], [-6.092, -7.241, 27.195], [-1.903, -4.839, 27.194], [-6.086, -2.506, 27.129], [-1.925, -0.159, 27.116], [-8.82, -7.204, 27.154], [-4.657, -4.839, 27.153], [-8.814, -2.467, 27.214], [-4.678, -0.128, 27.082], [-4.664, -9.539, 27.121]]}}], "notes_on_the_results": {"notes": ["the search could add or remove atoms at the chemical potentials given, as if from a reservoir, and the interface energy includes what that gained; had the two crystals been their only source, with pure elements left over or the alloy's proportions shifted, the same cells would give 1.26 J/m², or less if those elements reacted in turn"]}, "run_times": ["structure search with the learned potential PET-MAD, 2 runs (196 to 238 atoms): 1,074 to 1,077 s each on 16 vCPUs (AMD EPYC).", "r²SCAN relaxation in our DFT code, 2 runs (196 to 238 atoms): 142 to 657 s each on 60 vCPUs (AMD EPYC).", "r²SCAN single point in our DFT code (196 atoms): 558 s on 60 vCPUs (Intel Xeon).", "r²SCAN single point in our DFT code (238 atoms): 199 s on 60 vCPUs (AMD EPYC)."]}